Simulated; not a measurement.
{"formula": "SrBeAs2", "space_group": "Fmm2", "property": "Bader charges", "method": {"name": "r²SCAN, with Bader's analysis of the density", "program": "our DFT code", "known_error": "In our tests on over 100 crystals, our DFT code's and VASP's mean charges of an element differed by 0.01 e in the median, and by about 0.3 e at most, in perchlorates, where our DFT code's match a calculation with all the electrons."}, "notes": ["Sites are numbered by element in the order of the structure's list, and are given only where an element's atoms differ by 0.05 e or more.", "A Bader charge is not an oxidation state: in a salt it's usually smaller, and in an alloy it also counts how the atoms share the space.", "Our own script averages the atoms' charges, and gives any maximum of the density on a bond between two like atoms of a non-metal or metalloid to those atoms.", "Electrons between the atoms, as in an electride, count as an atom's unless the density has a maximum there."], "caution": "The crystal's structure or ground state is in some doubt; see the notes after the results.", "structure": {"cell": {"a": 5.602, "b": 21.793, "c": 5.518}, "sites": [["Sr", "8c", 0, 0.1139, 0], ["Be", "8b", 0.25, 0.25, 0.2497], ["As", "8c", 0, 0.19, 0.4997], ["As", "8d", 0.2203, 0, 0.2719]], "relaxed_in": "r²SCAN", "starting_structure": "a calculated one from the Alexandria database"}, "values": {"mean_charges_e": {"Sr": 1.41, "Be": 1.56, "As": -1.48}, "charges_of_unlike_sites_e": {"As1": -2.3, "As2": -0.66}, "mean_basin_volumes_Å3": {"Sr": 18.9, "Be": 2.9, "As": 31.2}}, "ground_state": {"method": "r²SCAN", "program": "our DFT code", "energy_above_hull_meV_per_atom": 5, "magnetic_order": "none"}, "notes_on_the_results": {"notes": ["The remaining notes are on the crystal's structure and ground state.", "The ground state's bands, in r²SCAN, touch or overlap only slightly, and that functional can close a real gap."]}, "run_times": {"this_property": ["Our DFT code, r²SCAN single point with Bader charges (8 atoms, 256 k-points): 54 s on 4 vCPUs (Intel Xeon)."]}}